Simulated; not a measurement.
{"formula": "Hf2MnCo", "space_group": "Fm-3m", "property": "optical response and colour of a metal", "method": {"name": "r²SCAN", "program": "dft", "known_error": "In our tests on 21 metals, its reflectance near 633 nm missed the measured one by 4 percentage points in the median, but by 19 to 28 in copper, TiN and AuAl₂, and in an earlier test by 38 in VN."}, "notes": ["The spectrum is that of independent particles, without local fields or spin–orbit coupling. The free electrons' damping isn't calculated, but taken as 0.1 eV. The transitions between bands are smeared by 0.1 eV, and their lifetimes, which would smooth peaks and dips, are left out.", "A reflectance is a flat surface's at normal incidence, and the colour is that of its mirror reflection in daylight. They and ε are means over polarisations. The film is free-standing and has that mean ε, and the sunlight is AM1.5G. The sphere is far smaller than the wavelength, and a value for a range is a mean over photon energy. The dip is the lowest clear local minimum from 390 to 750 nm, and its place is only rough.", "These are the figures of the magnetic order that is given, and can change much with that order. The plasma energy and colour can be far off if the moments are false. Its magnetic order, with its orbitals, has less symmetry than the structure, and so adds to any difference between polarisations. Domains, or warmth, would average that part out.", "The lowest plasmon is taken as the first energy at which ε₁ rises through zero with an ε₂ under 2, or under 5 if that zero is sharp. The strongest peak of energy loss can lie far higher. Over 8 eV ε₁ often grazes zero, so the plasmon can be many eV wide, and another zero could have counted. Its energy hasn't been tested against measurement.", "The remaining notes are on the crystal's structure and ground state.", "r²SCAN puts the magnetic metals Cr, Fe and Co too low in energy beside many of their compounds, so one that has been made can seem unstable, most of all where that element is among its competing phases.", "r²SCAN can give a metal moments that are too large, or that the real one lacks, and can choose the wrong order."], "caution": "The crystal's structure or ground state is in some doubt; see the notes after the results.", "values": {"unscreened_plasma_energy_of_free_electrons_eV": 3.35, "lowest_plasmon_eV": 18.91, "interband_onset_eV": null, "reflectance_percent": {"450 nm": 49, "550 nm": 48, "633 nm": 49, "650 nm": 49}, "permittivity_at_633_nm": {"ε1": 5.7, "ε2": 19}, "dip_in_reflectance": {"wavelength_nm": 550, "reflectance_percent": 48}, "interband_ε2": {"0.5 eV": 46, "0.75 eV": 44, "1 eV": 39, "1.25 eV": 32, "1.5 eV": 27, "2 eV": 19, "3 eV": 20, "5 eV": 11}, "colour_CIELAB": {"L*": 75, "a*": 1, "b*": -1, "C*": 2}, "sunlight_absorbed_by_an_opaque_piece_percent": 45, "daylight_through_a_10_nm_film_percent": 23, "absorption_of_a_small_sphere_in_water_um2_per_um3": {"400 to 700 nm": 11, "700 to 1350 nm": 4.8}, "mean_interband_ε2_from_800_to_2500_nm": 38}, "structure": {"cell": {"a": 6.289}, "sites": [["Hf", "8c", 0.25, 0.25, 0.25], ["Mn", "4a", 0, 0, 0], ["Co", "4b", 0.5, 0.5, 0.5]], "relaxed_in": "r²SCAN", "starting_structure": "a calculated one from the Alexandria database"}, "ground_state": {"method": "r²SCAN", "program": "dft", "energy_above_hull_meV_per_atom": 85, "magnetic_order": "antiferromagnetic"}, "notes_on_the_results": {"notes": ["The mean ε₁ first rises through zero at 0.45 eV, but with an ε₂ of 57 that is too damped to count as a plasmon. The lowest zero that is sharp, or has little loss, is the plasmon at 18.91 eV.", "Up to 8 eV, the mean ε₂ of the transitions between bands has a local peak of 49 at 0.6 eV. It is already over 1 at 0.3 eV, the lowest energy that is looked at, so no onset is given. A clear window, in which it stays under 1 just above the plasmon, is looked for only where the plasmon lies under 5 eV.", "At 633 nm, depending on the polarisation, the reflectance runs from 48 to 51%, a contrast of 3 points.", "The absorption of a small sphere of it in water has no strong, clear peak between 0.5 and 5 eV, but rises to 49 μm² per μm³ by 5 eV. The sphere's plasmon needs ε₁ near −3.5 and a small ε₂.", "From 3.45 eV to 3.57 eV, ε₁ is negative for one polarisation and positive for another, and that is the widest of several such stretches. But to count as hyperbolic it has to be larger in size than ε₂ in both, and no such range is 0.05 eV wide. Within that stretch it comes nearest at 3.52 eV, where ε is −0.51 + 17i along c and 0.65 + 19i along b.", "The remaining notes are on the crystal's structure and ground state.", "Another structure of this formula, one from Alexandria in space group P4/mmm, lies 19 meV per atom below the crystal."]}, "run_times": {"this_property": ["r²SCAN single point with independent-particle optics (8 atoms, 720 k-points, 180-point k-mesh for the optics, 164 bands, k·p interpolation between the k-points, spin-polarised): 3.8 min on 4 vCPUs (Intel Xeon)."]}}